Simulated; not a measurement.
{"property": "core-level binding energies and their shifts (XPS)", "surface": "bare Si(100), with buckled dimers (p(2×2))", "species": "COS (carbonyl sulfide), adsorbed whole. Its S is bonded to 1 Si of the surface; its C is bonded to 1 Si of the surface.", "structure_from": "r²SCAN+rVV10 in our DFT code relaxed it, after a search with a learned potential. It's the lowest structure found in which the adsorbate stays whole, and its reactions, which may lead lower, weren't searched for. In that functional it lies at -1.87 eV from the clean slab and the free adsorbate.", "series": ["Core levels after adsorption of COS on Si(100), changing how the surface is ended"], "slab": "The slab was cut from the bulk crystal, with 7 atomic layers and an H-capped back. The lowest 2 layers and their H are held. Here its cell has 56 Si, 16 H, O, C and S in all, on 1.18 nm², which makes 0.85 of the added species per nm². The p(2×2) buckling stands in for the real face's closely related c(4×2).", "definition": "A binding energy is the energy that takes one electron out of that atom's core shell, with the other electrons relaxed and the nuclei held, as in the main line of an X-ray photoelectron spectrum (XPS). It counts from the clean face's vacuum level, with the substrate's own lines held where they are on the clean face, as spectra are aligned in practice. A measured spectrum counts from the sample's Fermi level, and so lies several eV lower, so it's the distances between the lines here, the substrate's included, that compare with one. A shift is this line less the other, so that a positive one is a higher binding energy. Its initial-state part is the change in the depth of the shell's Kohn–Sham level without a hole, and its final-state part is the rest, which is negative where the hole is better screened. Satellites, multiplets and vibrations are left out.", "method": "Plane-wave PAW DFT in VASP 6.6.1, in r²SCAN, HSE06 and PBEsol, all on that one structure, with a cutoff of 450 eV, real-space projectors, Gaussian smearing of 0.05 eV, a shifted 2×2 mesh, and the Coulomb kernel cut off across the vacuum. The PAW files are Si_GW, H, O, C and S_GW. Each energy is the difference of two self-consistent total energies, with and without the hole (ΔSCF). The hole is spherical and has no spin, and the rest of the core is frozen. The runs have no spin. The electron leaves the slab. Our own classical correction turns the thin slab, with a hole in every cell, into a thick solid with one hole. It treats the hole as a charge in a layered dielectric (after Komsa and Pasquarello, Phys. Rev. Lett. 110, 095505, 2013), whose permittivity is the slab's own answer to a field in r²SCAN. With a hole the bands' fillings are held, with few or no empty bands, so VASP's warnings of too few bands and of their order are expected. The energy is minimised until a step gains under 3 meV, or for at most 16 steps (twice, if those still gain over 30), in PBEsol from the ground state's orbitals, and then in each other functional from the last one's. That aims at the state which grows out of the ground state, though where the hole pulls an empty level down, electrons can drift into it. HSE06 took one point of that mesh, plus r²SCAN's change from there to the whole mesh. Charges are Bader's, from critic2, and count the hole's own. They're only a rough guide to a shift, since a hole makes its atom's basin swell, and the border between two atoms of one element moves easily. So a species' gain of Bader electrons overstates what the hole draws from the slab, most of all where its atom is bonded to the surface. A bond here is a distance within about 0.4 Å of the sum of two covalent radii.", "scale": "The calculation gives only differences, so each functional is made to match one measured line of each element, which no shift depends on: S 2p3/2 at 170.2 eV in H2S gas (as given by Jolly, 1980); C 1s at 290.84 eV in CH4 gas (as given by Wang and Chong, 2025); O 1s at 539.9 eV in H2O gas (as given by Ozaki et al., 2016); Si 2p3/2 at 107.1 eV in SiH4 gas (our estimate from the 107.3 eV that Ozaki et al., 2016 give for Si 2p, which we take for the doublet's centre).", "known_errors": "Our lab check was on bare and ended faces of Si, Ge, diamond and SiC, small organic molecules on Si and Ge, and bare III–V faces. r²SCAN missed 31 measured shifts between two lines of one element in one sample by 0.12 eV on average, or 25% of their mean size (HSE06 by 0.12 eV and PBEsol by 0.14 eV), and by 0.6 at most, and had the right sign in 24 of the 25 of 0.2 eV or more. It missed 6 distances between lines of unlike elements by 0.17 eV on average, or 0.06% (HSE06 by 0.16 eV and PBEsol by 0.24 eV), and by 0.3 at most. In a change of those from one species or surface to another it missed by 0.23 eV, or 25% of the changes' mean size. That met our own marks. It had no case like this one, with such a species on this sort of substrate, so these values' errors may be larger. On the molecules by which we chose the PAW files, r²SCAN's shifts differed on average from those of all-electron PySCF, whose whole core relaxes, by 0.29 eV for S (6%; 6 molecules; 0.05 eV in the final-state part alone), 0.05 eV for C (1%; 10 molecules; 0.03 eV in the final-state part alone), 0.03 eV for O (2%; 8 molecules; 0.05 eV in the final-state part alone) and 0.18 eV for Si (7%; 6 molecules; 0.11 eV in the final-state part alone). In tests on a few insulators and semiconductors, a line moved by 0.03 eV on average and 0.16 at most with the holes twice as far apart, at the same coverage (21 holes, in PBEsol); by 0.03 eV on average and 0.10 at most with a thicker slab (9 holes, in PBEsol); by 0.01 eV on average and 0.08 at most with a finer k-mesh (15 holes, in PBEsol); by 0.03 eV on average and 0.13 at most with a cutoff of 600 eV and exact projectors (9 holes, in r²SCAN). No shift of a surface species from a free molecule was checked against measurements, and such a one also has the error of the face's vacuum level. The lines are for this coverage, and include the field of the species in the other cells. In three PBEsol tests outside metals, a quarter of the coverage moved a line by 0.14 to 0.37 eV, or 14 to 27% of the species' change to the vacuum level. A line also depends on its structure: bonds 0.02 Å shorter moved one molecule's Hf 4f by 0.22 eV.", "doubts_on_the_structure": ["It counts as whole, but has 1 S–C bond stretched by over 18%, and so has gone part of the way to a reaction."], "substrate": {"about": "Its own lines are of a hole on one atom near the clean slab's middle, which is only 4 Å under its outermost atoms, moved by their initial-state shifts to the mean of that element's atoms there.", "binding_energy_eV": {"Si 2p3/2": {"r²SCAN": 104.24, "HSE06": 104.29, "PBEsol": 104.34}}, "standard_deviation_of_those_atoms'_levels_in_r²SCAN_eV": {"Si": 0.17}, "electronic_permittivity_in_the_slab's_middle_in_r²SCAN": 12.6, "change_of_the_vacuum_level_from_the_clean_face's_in_r²SCAN_eV": 0.48}, "lines": [{"line": "S 2p3/2", "atom": "S1", "which_is": "S in COS, bonded to C, and to Si of the surface", "atoms_like_it_with_itself": 1, "bond_lengths_ang": {"C": [1.86], "surface Si": [2.18]}, "height_over_the_clean_face's_outermost_heavy_atom_ang": 1.8, "binding_energy_eV": {"r²SCAN": 166.76, "HSE06": 166.75, "PBEsol": 166.81}, "shifts": [{"from": "free COS's S bonded to C", "eV": {"r²SCAN": -3.93, "HSE06": -3.93, "PBEsol": -3.89}, "initial-state_part_in_r²SCAN_eV": -0.54, "final-state_part_in_r²SCAN_eV": -3.39}], "in_r²SCAN": {"bader_charge_without_and_with_the_hole_e": [-0.62, -0.38], "species'_gain_of_bader_electrons_with_the_hole": 0.47, "correction_for_the_hole's_images_already_included_eV": 2.53}}, {"line": "C 1s", "atom": "C2", "which_is": "C in COS, bonded to O and S, and to Si of the surface", "atoms_like_it_with_itself": 1, "bond_lengths_ang": {"O": [1.19], "S": [1.86], "surface Si": [1.95]}, "height_over_the_clean_face's_outermost_heavy_atom_ang": 1.6, "doubt": "Its energy was slow to settle, probably as electrons drifted into a level that the hole pulls down. So every functional's value may include some or all of that transfer, and a measured line may be split, or lie higher. ", "binding_energy_eV": {"r²SCAN": 291.37, "HSE06": 291.61, "PBEsol": 291.33}, "shifts": [{"from": "free COS's C bonded to O and S", "eV": {"r²SCAN": -4.03, "HSE06": -4.08, "PBEsol": -3.9}, "initial-state_part_in_r²SCAN_eV": -0.91, "final-state_part_in_r²SCAN_eV": -3.12}], "in_r²SCAN": {"bader_charge_without_and_with_the_hole_e": [0.47, -0.12], "species'_gain_of_bader_electrons_with_the_hole": 0.52, "correction_for_the_hole's_images_already_included_eV": 2.54}}, {"line": "O 1s", "atom": "O3", "which_is": "O in COS, bonded to C", "atoms_like_it_with_itself": 1, "bond_lengths_ang": {"C": [1.19]}, "height_over_the_clean_face's_outermost_heavy_atom_ang": 2.5, "doubt": "Its energy was slow to settle, probably as electrons drifted into a level that the hole pulls down. So every functional's value may include some or all of that transfer, and a measured line may be split, or lie higher. ", "binding_energy_eV": {"r²SCAN": 536.26, "HSE06": 536.22, "PBEsol": 536.27}, "shifts": [{"from": "free COS's O bonded to C", "eV": {"r²SCAN": -4.17, "HSE06": -4.18, "PBEsol": -4.14}, "initial-state_part_in_r²SCAN_eV": -1.47, "final-state_part_in_r²SCAN_eV": -2.7}], "in_r²SCAN": {"bader_charge_without_and_with_the_hole_e": [-1.12, -0.69], "species'_gain_of_bader_electrons_with_the_hole": 0.47, "correction_for_the_hole's_images_already_included_eV": 2.65}}, {"line": "Si 2p3/2", "atom": "Si4", "which_is": "surface Si bonded to 3 Si, and to S of the species", "atoms_like_it_with_itself": 1, "bond_lengths_ang": {"Si": [2.35, 2.35, 2.35], "species S": [2.18]}, "height_over_the_clean_face's_outermost_heavy_atom_ang": -0.4, "binding_energy_eV": {"r²SCAN": 104.45, "HSE06": 104.51, "PBEsol": 104.54}, "shifts": [{"from": "the substrate's own line", "eV": {"r²SCAN": 0.21, "HSE06": 0.22, "PBEsol": 0.2}, "initial-state_part_in_r²SCAN_eV": 0.06, "final-state_part_in_r²SCAN_eV": 0.15}], "in_r²SCAN": {"bader_charge_without_and_with_the_hole_e": [0.55, -0.82], "correction_for_the_hole's_images_already_included_eV": 2.36}}, {"line": "Si 2p3/2", "atom": "Si5", "which_is": "surface Si bonded to 3 Si, and to C of the species", "atoms_like_it_with_itself": 1, "bond_lengths_ang": {"Si": [2.35, 2.35, 2.35], "species C": [1.95]}, "height_over_the_clean_face's_outermost_heavy_atom_ang": -0.4, "binding_energy_eV": {"r²SCAN": 104.51, "HSE06": 104.58, "PBEsol": 104.56}, "shifts": [{"from": "the substrate's own line", "eV": {"r²SCAN": 0.26, "HSE06": 0.29, "PBEsol": 0.22}, "initial-state_part_in_r²SCAN_eV": 0.13, "final-state_part_in_r²SCAN_eV": 0.13}], "in_r²SCAN": {"bader_charge_without_and_with_the_hole_e": [0.56, -0.78], "correction_for_the_hole's_images_already_included_eV": 2.36}}], "agreement_of_the_functionals": {"shifts_whose_sign_they_agree_on": 5, "shifts_whose_sign_they_disagree_on": 0, "their_mean_span": "0.07 eV, or 3% of the shifts' mean size"}, "clean_face's_top_atoms'_binding_energies_in_r²SCAN_eV": ["Si bonded to 3 Si, 0.0 Å deep: 103.74", "Si bonded to 4 Si, 1.5 Å deep: 104.27", "Si bonded to 3 Si, 0.7 Å deep: 104.46"], "structure": {"about": "In Å, with z along the outward normal. The atoms with lines are numbered, and the rest of the species and the slab's nearest atoms follow.", "cell_ang": [[10.872, 0.0, 0.0], [0.0, 10.872, 0.0], [0.0, 0.0, 22.0]], "atoms": ["S1 0.00 0.00 0.00", "C2 -1.31 1.31 -0.23", "O3 -1.86 1.85 0.67", "Si4 0.22 -0.22 -2.16", "Si5 -1.44 1.45 -2.18", "Si 2.04 0.81 -3.24", "Si -0.80 -2.04 -3.25", "Si -3.34 0.63 -3.29", "Si -0.62 3.34 -3.29", "Si -2.00 -0.70 -4.77", "Si 0.71 2.01 -4.77"]}, "run_times": ["the ground state of a slab in VASP, in PBEsol and then r²SCAN, with its answer to a field (75 atoms): 441 s on 16 vCPUs (Intel Xeon).", "the ground state of a slab in VASP, in PBEsol and then r²SCAN and then HSE06 (75 atoms): 534 s on 16 vCPUs (AMD EPYC).", "a core hole of a slab in VASP, in PBEsol and then r²SCAN, 5 runs (75 atoms): 178 to 261 s each on 16 vCPUs (AMD EPYC, Intel Xeon).", "a core hole of a slab in VASP, in PBEsol and then r²SCAN and then HSE06, 5 runs (75 atoms): 282 to 498 s each on 16 vCPUs (AMD EPYC, Intel Xeon)."]}